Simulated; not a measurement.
{"formula": "Ba2SrCu2HgO6", "space_group": "P4/mmm", "property": "relaxed structure and formation energy", "method": {"name": "r²SCAN+U (U = 3 eV on Cu)", "program": "dft", "known_error": "On oxides, oxysalts and halides of mono- and divalent Cu in our tests, each left out of the fit of its elements' energies, it missed measured formation enthalpies by 0.02 eV per atom on average. Its competing phases and elements may have used any of our builds. Put on one zero, their energies agreed within 0.13 meV per atom in nine of ten, but about one magnetic run in fifty ended in another state."}, "notes": ["A learned potential took the relaxation's first steps, and DFT finished it. No distortion of lower symmetry was looked for, except any that an order of spins or orbitals brings, so the crystal may be unstable against one.", "The values with spin–orbit coupling rest on a further run, with no atom moved and the spins started along c. All the others leave it out.", "The hull is built from a list of measured and predicted phases of these elements, in the same method. Most of those were relaxed by a learned potential and then loosely by DFT, which in a few left the potential's cell as it was.", "The energies of the metals with a U, and of O₂, F₂ and Cl₂, each have a shift that is fitted to measured formation enthalpies.", "A label such as O1 counts that element's sites, in the structure's order.", "Our list of phases has no other structure of this formula, so none was compared.", "Its gap is called direct or indirect in the zone of the magnetic cell, which is twice as large as the crystal's primitive cell and folds its bands.", "In our tests on ten oxides and oxychlorides of divalent Cu, the gap in r²SCAN with a U missed measured ones by 0.4 eV on average, and was from 1.0 too narrow to 0.4 too wide.", "r²SCAN+U can choose the wrong magnetic order, or give one to a crystal that really has none."], "caution": "Some of these results are doubtful; see the notes after them.", "structure": {"cell": {"a": 3.911, "c": 13.006}, "sites": [["Ba", "2g", 0, 0, 0.2761], ["Sr", "1a", 0, 0, 0], ["Cu", "2h", 0.5, 0.5, 0.1308], ["Hg", "1d", 0.5, 0.5, 0.5], ["O", "2h", 0.5, 0.5, 0.3482], ["O", "4i", 0, 0.5, 0.1319]], "relaxed_in": "r²SCAN+U (U = 3 eV on Cu)", "before_relaxation": {"source": "a calculated one from the Alexandria database", "space_group": "P4/mmm", "cell": {"a": 3.941, "c": 13.283}, "sites": [["Ba", "2g", 0, 0, 0.2755], ["Sr", "1a", 0, 0, 0], ["Cu", "2h", 0.5, 0.5, 0.1279], ["Hg", "1d", 0.5, 0.5, 0.5], ["O", "2h", 0.5, 0.5, 0.3484], ["O", "4i", 0, 0.5, 0.131]]}}, "values": {"formation_energy_eV_per_atom": -1.922, "energy_above_hull_meV_per_atom": 3, "band_gap_eV": 0.85, "gap_is_direct": false, "least_direct_gap_eV": 1.67, "density_g_per_cm3": 6.56, "volume_Å3_per_atom": 16.58, "magnetic_order": "antiferromagnetic", "kind_of_order_is_decided_in_this_method": true, "net_moment_μB_per_formula_unit": 0.0, "formation_energy_with_spin_orbit_eV_per_atom": -1.928, "band_gap_with_spin_orbit_eV": 0.85, "dimensions_of_bonding": 3, "is_polar": false, "nearest_neighbours_Å": {"Cu–O": 1.96, "Hg–O": 1.97, "Sr–O": 2.6, "Ba–O": 2.71}, "neighbours": {"Ba": "8 O (4 at 2.71 and 4 at 2.92 Å)", "Sr": "8 O at 2.60 Å [distorted SrO₈ cube]", "Cu": "5 O (4 at 1.96 and 1 at 2.83 Å) [CuO₄ square]", "Hg": "2 O at 1.97 Å (180° apart)", "O1": "1 Hg at 1.97 Å, 1 Cu at 2.83 Å and 4 Ba at 2.92 Å", "O2": "2 Cu at 1.96 Å (179° apart), 2 Sr at 2.60 Å and 2 Ba at 2.71 Å"}, "shortest_distances_of_other_pairs_Å": {"Sr–Cu": 3.25, "Ba–Cu": 3.35, "Cu–Cu": 3.4, "Ba–Sr": 3.59, "Ba–Ba": 3.91, "Sr–Sr": 3.91, "Hg–Hg": 3.91}, "lowest_mixture_of_other_formulas": [{"formula": "Ba2CuHgO4", "space_group": "P4/mmm", "share_of_atoms": 0.667, "formation_energy_eV_per_atom": -1.891, "structure_is_from": "the Materials Project"}, {"formula": "SrCuO2", "space_group": "Cmcm", "share_of_atoms": 0.333, "formation_energy_eV_per_atom": -1.993, "structure_is_from": "the Materials Project"}], "energy_above_that_mixture_meV_per_atom": 3}, "notes_on_the_results": {"notes": ["Through its 8 O, Ba shares faces with 4 Ba, 1 Sr and 4 Cu, and corners with 4 Ba and 4 Sr. Through its 8 O, Sr shares faces with 2 Ba, edges with 4 Sr and 8 Cu, and corners with 8 Ba. Through its 5 O, Cu shares faces with 4 Ba, edges with 4 Sr, and corners with 4 Cu (Cu–O–Cu 179°). That count leaves out Hg.", "The formation energy is relative to bcc Ba, fcc Sr (ferromagnetic in r²SCAN, unlike the real metal; the moments lower that metal by about 8 meV per Sr atom), Cu's fitted energy, solid Hg and O₂'s fitted energy.", "Occupations of the d shells' natural orbitals, out of 1 for each spin, with U = 3 eV on Cu: Cu, majority 1.00 × 3, 0.98, 0.97 and minority 1.00 × 3, 0.97, 0.46.", "The electrons with a U may settle in several states, and this is the lowest that a search found in this cell."]}, "run_times": {"relaxation_and_ground_state": ["The learned potential PET-MAD, first guess at the structure, which DFT may not use (12 atoms): 8 s on 4 vCPUs (AMD EPYC).", "r²SCAN+U single point, 15 runs: from 12 s (12 atoms, 128 k-points, light settings) to 48 s (24 atoms, 64 k-points, spin-polarised, light settings) on 4 vCPUs (Intel Xeon), summing to 7.0 min.", "r²SCAN+U single point, 6 runs (spin-polarised): from 8 s (24 atoms, 64 k-points, light settings) to 29 s (12 atoms, 486 k-points) on 16 vCPUs, summing to 1.9 min.", "r²SCAN+U search for the lowest filling of the orbitals, 3 runs (spin-polarised, light settings): from 14 s to 58 s (both of those: 12 atoms, 16 k-points) on 4 vCPUs (Intel Xeon), summing to 96 s.", "r²SCAN+U relaxation, 3 runs (spin-polarised, 5 steps): from 8 s to 19 s (both of those: 12 atoms, 196 k-points) on 16 vCPUs, summing to 39 s.", "r²SCAN+U single point with band energies, 4 runs (24 atoms, spin-polarised): from 7 s (32 k-points, bands at 12 k-points) to 55 s (100 k-points, bands at 60 k-points) on 16 vCPUs, summing to 90 s.", "r²SCAN+U+SOC single point with band energies (24 atoms, 32 k-points, bands at 12 k-points): 19 s on 16 vCPUs (AMD EPYC).", "Together these used 1.7 vCPU-hours."]}}